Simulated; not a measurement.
{"formula": "Ti4Ir7Ge6", "space_group": "Im-3m", "property": "relaxed structure and formation energy", "method": {"name": "r²SCAN", "program": "our DFT code", "known_error": "On alloys and other crystals with few anions or none in our tests, it missed measured formation enthalpies by 0.05 eV per atom and volumes by 1.5% on average. Its competing phases and elements may have used any of our builds. Put on one zero, their energies agreed within 0.13 meV per atom in nine of ten, but about one magnetic run in fifty ended in another state."}, "notes": ["A learned potential took the relaxation's first steps, and DFT finished it. No distortion of lower symmetry was looked for, except any that an order of spins or orbitals brings, so the crystal may be unstable against one.", "The values with spin–orbit coupling rest on a further run, with no atom moved. All the others leave it out. In our tests on six compounds, our DFT code and VASP differed by 0.01 eV per atom on average in the coupling's effect on the formation energy.", "The hull is built from a list of measured and predicted phases of these elements, in the same method. Most of those were relaxed by a learned potential and then loosely by DFT, which in a few left the potential's cell as it was.", "In our tests the cohesive energies of 22 transition metals missed by 0.4 eV per atom on average, and a compound carries its elements' errors in proportion.", "The states at the Fermi level are averaged over about 0.1 eV.", "A label such as Ir1 counts that element's sites, in the structure's order.", "The formation energy is relative to ω-Ti (lower in r²SCAN than its usual form), fcc Ir and diamond Ge.", "Our list of phases has no other structure of this formula, so none was compared."], "structure": {"cell": {"a": 8.018}, "sites": [["Ti", "8c", 0.25, 0.25, 0.25], ["Ir", "2a", 0, 0, 0], ["Ir", "12d", 0.25, 0, 0.5], ["Ge", "12e", 0.311, 0, 0]], "relaxed_in": "r²SCAN", "before_relaxation": {"source": "a calculated one from the Alexandria database", "space_group": "Im-3m", "cell": {"a": 8.078}, "sites": [["Ti", "8c", 0.25, 0.25, 0.25], ["Ir", "2a", 0, 0, 0], ["Ir", "12d", 0.25, 0, 0.5], ["Ge", "12e", 0.3101, 0, 0]]}}, "values": {"formation_energy_eV_per_atom": -0.643, "energy_above_hull_meV_per_atom": 30, "cohesive_energy_eV_per_atom": 6.05, "band_gap_eV": 0.0, "states_at_fermi_level_per_eV_per_atom": 0.27, "unenhanced_sommerfeld_coefficient_mJ_per_K2_per_mol_of_atoms": 0.64, "density_g_per_cm3": 12.71, "volume_Å3_per_atom": 15.16, "magnetic_order": "none", "formation_energy_with_spin_orbit_eV_per_atom": -0.626, "band_gap_with_spin_orbit_eV": 0.0, "states_at_fermi_level_with_spin_orbit_per_eV_per_atom": 0.29, "dimensions_of_bonding": 3, "is_polar": false, "nearest_neighbours_Å": {"Ir–Ge": 2.49, "Ti–Ir": 2.83}, "neighbours": {"Ti": "6 Ir at 2.83 Å and 6 Ge at 2.88 Å [distorted cuboctahedron]", "Ir1": "6 Ge at 2.49 Å [octahedron]", "Ir2": "4 Ge at 2.51 Å, 4 Ir at 2.83 Å and 4 Ti at 2.83 Å [cuboctahedron]", "Ge": "5 Ir (1 at 2.49 and 4 at 2.51 Å) and 4 Ti at 2.88 Å"}, "shortest_distances_of_other_pairs_Å": {"Ge–Ge": 3.03}, "lowest_mixture_of_other_formulas": [{"formula": "TiIrGe", "space_group": "Pnma", "share_of_atoms": 0.576, "formation_energy_eV_per_atom": -0.776, "structure_is_from": "the Materials Project"}, {"formula": "Ir4Ge5", "space_group": "P-4c2", "share_of_atoms": 0.251, "formation_energy_eV_per_atom": -0.355, "structure_is_from": "the Materials Project"}, {"formula": "Ti2Ir5Ge", "space_group": "Pbam", "share_of_atoms": 0.173, "formation_energy_eV_per_atom": -0.794, "structure_is_from": "Alexandria"}], "energy_above_that_mixture_meV_per_atom": 30}, "notes_on_the_results": {"notes": ["The relaxed crystal is itself among the listed phases, one built by analogy with a form of Ti₄Co₇Ge₆.", "No lower state came from starting with parallel spins. The first, coarse run had moments, which died in the relaxation."]}, "run_times": {"relaxation_and_ground_state": ["The learned potential PET-MAD, first guess at the structure, which DFT may not use (17 atoms): 10 s on 4 vCPUs (Intel Xeon).", "Our DFT code, r²SCAN single point, 5 runs (17 atoms): from 15 s (5×5×5 k-mesh, light settings) to 28 s (7×7×7 k-mesh) on 4 vCPUs (Intel Xeon), summing to 1.9 min.", "Our DFT code, r²SCAN relaxation, 2 runs (17 atoms, 6×6×6 k-mesh, spin-polarised, 4 steps): 20 to 26 s each on 16 vCPUs (Intel Xeon).", "Our DFT code, r²SCAN single point with band energies (17 atoms, 6×6×6 k-mesh, bands at 50 k-points): 7 s on 16 vCPUs (AMD EPYC).", "Our DFT code, r²SCAN single point with density of states (17 atoms, 5×5×5 k-mesh, 10×10×10 k-mesh for the density of states): 9 s on 16 vCPUs (AMD EPYC).", "Our DFT code, r²SCAN+SOC single point with density of states (17 atoms, 5×5×5 k-mesh, 10×10×10 k-mesh for the density of states): 17 s on 16 vCPUs (AMD EPYC).", "Together these used 29 vCPU-minutes."]}}